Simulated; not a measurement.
{"formula": "Ag3NSeO3", "space_group": "R3c", "property": "point defect", "of": {"defect": "O on N's site"}, "method": {"name": "HSE06 supercell at one k-point, with the atoms held where r²SCAN left them after a search in PBEsol, and corrected for its size", "program": "VASP 6.6.1, with our DFT code for the band gap and the permittivities, and pydefect 0.10.1 for the correction", "known_error": "This sort of defect wasn't checked systematically, but donors' levels deeper than 0.1 eV were 0.3 eV from measured ones on average, and anion vacancies' 0.5 eV."}, "notes": ["Charges from +1 to −1 were calculated, in a supercell of 64 atoms whose images lie 10.5 Å apart. There, at one mean-value k-point, away from Γ, VASP relaxed eleven defect structures with PBEsol, and then, with r²SCAN, the best at each charge that the defect held. A relaxation stops, often at its first step in the second functional, once it is predicted to gain under 4 meV more in the first or 8 meV in the second, and that gain is counted. One that runs out of steps may have up to 50 meV left. The size correction (after Kumagai and Oba) uses a static permittivity of 8.1 to 10.6 by axis.", "Only the nearest neighbours are listed, so longer bonds may be left out.", "The remaining notes are on the crystal's structure and ground state.", "r²SCAN puts Cu's and Ag's filled d levels too high, so such a compound's gap is typically 0.8 to 1.5 eV too narrow, and can close."], "caution": "Some of these results are doubtful; see the notes after them.", "structure": {"cell": {"a": 8.462, "c": 11.555}, "sites": [["Ag", "18b", 0.0609, 0.2614, 0], ["N", "6a", 0, 0, 0.068], ["Se", "6a", 0, 0, 0.2174], ["O", "18b", 0.0733, 0.2086, 0.2726]], "relaxed_in": "r²SCAN", "starting_structure": "a measured one from the Crystallography Open Database"}, "values": {"host_band_gap_eV": 1.85, "stable_charges": null, "transition_levels": [{"charges": "+1/-1", "above_valence_band_eV": null, "below_conduction_band_eV": null}]}, "ground_state": {"method": "r²SCAN", "program": "our DFT code", "energy_above_hull_meV_per_atom": 327, "magnetic_order": "none"}, "notes_on_the_results": {"notes": ["VASP then ran HSE06 on two of the defect's structures and on the perfect cell, with the atoms held. Those are the states that were stable in r²SCAN or might become so, and the hybrid hasn't tested any other charge. The valence-band top is the perfect cell's highest level, moved by r²SCAN's step from its k-point to the true top, and the gap of 1.9 eV is HSE06's by our DFT code.", "As the Fermi level rises through the gap, the defect's charge seems to go from +1 to −1. (+1/−1) isn't settled: at a charge of 0, the search for a trapped electron found only one that has at most a quarter of its orbital on any one atom, and whose depth this method can't give. Such a carrier can still be a small polaron that one atom shares with its neighbours. By r²SCAN or r²SCAN+rVV10, with the self-interaction taken out, most that we examined had over two thirds of their orbital on seven atoms. Whatever that state's energy, the charges +1 and −1 cross 1.53 eV above the valence-band top and 0.32 eV below the conduction-band bottom, so the donor level is at least that deep. The charge of −1 may not be stable at all, since the state at a charge of 0 may lie lower.", "Counting from the valence-band top, the study from r²SCAN's energies, in the same gap, has (+1/−1) unsettled at 1.30 eV.", "At a charge of +1, it has 1 Se at 1.70 Å and 3 Ag at 2.33 Å, where N had 1 Se at 1.73 Å and 3 Ag at 2.15 Å. At a charge of −1, it has 3 Ag at 2.06 to 2.12 Å and 1 Se at 2.36 Å, where N had 1 Se at 1.73 Å and 3 Ag at 2.15 Å, and lies 0.6 Å off the site.", "At a charge of +1, HSE06 leaves a force of 0.7 eV/Å, net of any in the perfect cell, on an atom, so that state might gain up to some tenths of an eV by relaxing."]}, "run_times": {"this_property": ["Our DFT code, r²SCAN single point (16 atoms, 50 k-points): 12 s on 4 vCPUs (AMD EPYC).", "Our DFT code, HSE06 single point (16 atoms, 80 k-points): 56 s on 16 vCPUs (AMD EPYC).", "Our DFT code, r²SCAN single point with band energies (16 atoms, 108 k-points, bands at 4 k-points): 10 s on 4 vCPUs (AMD EPYC).", "Our DFT code, r²SCAN DFPT Γ-point phonons, permittivity and Born charges with their ground state (16 atoms, 108 k-points, further k-points of its own for the field's response): 1.9 min on 16 vCPUs (AMD EPYC).", "pydefect, finite-size charge corrections, 15 runs: 2 to 4 s each on 4 vCPUs, summing to 40 s.", "Its runs, timed or not, include those on the perfect crystal, and the semilocal search for the defect's structures."]}}